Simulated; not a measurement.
{"formula": "Fr3Sn2Br7", "space_group": "I4/mmm", "property": "band gap", "method": {"name": "HSE06, without phonons or spin–orbit coupling, but for the values that name the coupling", "program": "dft", "known_error": "In our tests on 31 oxides and halides of Zn, Cd, Ga, In, Ge, Sn or Sb, HSE06's gap was nearly always narrower than the measured one, by 0.55 eV on average."}, "notes": ["The change that spin–orbit coupling makes to the gap is from HSE06 made self-consistent with it.", "If this is a halide perovskite, its gap with the coupling is far too narrow: in our tests by 0.5 eV with germanium, and in static cubic cells by 1.1 to 2.1 with tin and 1.5 with lead.", "Coordinates of k are in the reciprocal axes of the conventional cell.", "The remaining notes are on the crystal's structure and ground state.", "Nearly all the compounds of Fr from which the hull is built are copies of like elements' compounds, so a missing competing phase is likelier than usual."], "values": {"band_gap_eV": 1.32, "gap_type": "direct", "valence_top_at": "zone-boundary point k = (0.5, 0.5, 0)", "conduction_bottom_at": "zone-boundary point k = (0.5, 0.5, 0)", "least_direct_gap_eV": 1.32, "band_gap_with_spin_orbit_eV": 1.09, "least_direct_gap_with_spin_orbit_eV": 1.09}, "structure": {"cell": {"a": 5.773, "c": 29.65}, "sites": [["Fr", "2a", 0, 0, 0], ["Fr", "4e", 0, 0, 0.1803], ["Sn", "4e", 0, 0, 0.4007], ["Br", "2b", 0, 0, 0.5], ["Br", "4e", 0, 0, 0.3027], ["Br", "8g", 0, 0.5, 0.0953]], "relaxed_in": "r²SCAN+rVV10", "starting_structure": "a guess, made by putting other elements into another crystal's structure, with its cell estimated from like compounds, by learned potentials and a fit to DFT's volumes"}, "ground_state": {"method": "r²SCAN+rVV10", "program": "dft", "energy_above_hull_meV_per_atom": 5, "band_gap_eV": 1.03, "band_gap_with_spin_orbit_eV": 0.83, "magnetic_order": "none"}, "run_times": {"this_property": ["HSE06 single point with band energies (12 atoms, 25 k-points, bands at 2 k-points): 10 s on 32 vCPUs (AMD EPYC).", "HSE06 single point with band energies (12 atoms, 9 k-points, bands at 1 k-point): 13 s on 16 vCPUs (Intel Xeon).", "HSE06+SOC single point with band energies (12 atoms, 9 k-points, bands at 1 k-point): 5.2 min on 32 vCPUs (Intel Xeon).", "Together these used 2.9 vCPU-hours."]}}